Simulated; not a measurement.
{"formula": "KMoSbO6", "space_group": "Ima2", "property": "spin–orbit splittings at the band edges", "method": {"name": "r²SCAN with spin–orbit coupling", "program": "dft", "known_error": "In our tests on 11 semiconductors with no atom heavier than tellurium, r²SCAN's split-off energies were typically 5% under the measured ones (in Carrier and Wei, arXiv:cond-mat/0403409), while its gaps are usually too narrow, and its spin splittings have had only one test against measurement (Sakano et al., arXiv:1205.3005)."}, "notes": ["The bands, and so the gap, were made self-consistent with spin–orbit coupling, with no atom moved.", "Coordinates of k are in the reciprocal axes of the conventional cell.", "The remaining notes are on the crystal's structure and ground state.", "The gap in r²SCAN is typically 20 to 30% too narrow, by our tests."], "structure": {"cell": {"a": 7.157, "b": 9.716, "c": 8.035}, "sites": [["K", "4b", 0.25, 0.1535, 0], ["Mo", "4b", 0.25, 0.7274, 0.1633], ["Sb", "4a", 0, 0, 0.3683], ["O", "4b", 0.25, 0.0826, 0.3622], ["O", "4b", 0.25, 0.6482, 0.3538], ["O", "8c", 0.065, 0.633, 0.0437], ["O", "8c", 0.0669, 0.6333, 0.6923]], "relaxed_in": "r²SCAN", "starting_structure": "a guess, made by putting other elements into another crystal's structure, and relaxing or resizing it with learned potentials"}, "values": {"r²SCAN_gap_without_the_coupling_eV": 2.88, "r²SCAN_gap_with_the_coupling_eV": 2.87, "valence_top_at": "near k = (0.54, 0.01, 0)", "conduction_bottom_at": "near k = (0.43, 0.39, 0)", "valence_spin_splitting_meV": 0, "conduction_spin_splitting_meV": 23, "conduction_spin_splitting_coefficient_α_eV_Å": 0.14}, "ground_state": {"method": "r²SCAN", "program": "dft", "energy_above_hull_meV_per_atom": 0, "magnetic_order": "none"}, "notes_on_the_results": {"notes": ["Without the coupling, neither edge is a threefold level that lies clear of the other bands, so no split-off energy is given.", "Spins at the valence edge: the band's two branches lie within 1 meV of each other. The edge is a valley away from the k-points at which time reversal makes them meet, so it has no linear coefficient.", "Spins at the conduction edge: the band's two branches lie 23 meV apart. The edge lies 0.098 Å⁻¹ from the zone-boundary point k = (0.5, 0.5, 0), where time reversal makes them meet, and 9.9 meV lower than the band there. Near that point they part by 2αk, with a linear coefficient α of 0.14 eV Å along [2 3 0], under 0.05 roughly along [3 −1 0], and next to nothing at right angles to both. The spins point towards the point or away from it, in a radial pattern. Their component along any one axis makes up at most 88% of their squared length, with each direction of k weighted by its splitting squared. The points that are equivalent to it, or nearly, have other axes, and over them all the share is 70%. Rashba's pattern makes up 0% of the spins' squared length, with the same weights."]}, "run_times": {"this_property": ["r²SCAN+SOC single point with band energies (18 atoms, 45 k-points, with a search for the band edges over many further k-points): 95 s on 16 vCPUs (Intel Xeon)."]}}